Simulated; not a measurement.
{"formula": "Li3TmSc2Se6", "space_group": "C2/m", "property": "band gap", "method": {"name": "HSE06, without phonons or spin–orbit coupling", "program": "our DFT code", "known_error": "In our tests on six semiconductors with 4f electrons in the core, HSE06's gap was narrower than the measured one, mostly an edge of absorption, by 0.35 eV on average and by up to 0.6."}, "notes": ["HSE06's band edges were sought on its k-mesh, at points where the ground state's bands lie at or near their edges, and where its own levels pointed to a narrower gap. So a place that symmetry doesn't fix is usually taken from those bands, and is only rough.", "Real 4f levels can lie within the gap, and absorb light below it.", "Coordinates of k are in the reciprocal axes of the conventional cell.", "The remaining notes are on the crystal's structure and ground state.", "Tm is calculated as trivalent, with its 4f electrons held in the core, so their moment and levels are left out. Its PAW file is pslibrary's, regenerated with an added f projector that was set by agreement with VASP.", "Tm's empty 4f level may really lie below the conduction band, and narrow the gap."], "structure": {"cell": {"a": 6.769, "b": 11.725, "c": 6.807, "beta": 109.36}, "sites": [["Li", "2a", 0, 0, 0], ["Li", "4g", 0, 0.3327, 0], ["Tm", "2d", 0, 0.5, 0.5], ["Sc", "4h", 0, 0.1667, 0.5], ["Se", "4i", 0.2394, 0, 0.7444], ["Se", "8j", 0.2478, 0.171, 0.2568]], "relaxed_in": "r²SCAN", "starting_structure": "a calculated one from the Alexandria database"}, "values": {"band_gap_eV": 2.16, "gap_type": "indirect", "valence_top_at": "Γ", "conduction_bottom_at": "zone-boundary point k = (0, 1, 0)", "least_direct_gap_eV": 2.78, "least_direct_gap_at": "near k = (0, 0.75, 0)"}, "ground_state": {"method": "r²SCAN", "program": "our DFT code", "energy_above_hull_meV_per_atom": 3, "band_gap_eV": 1.65, "magnetic_order_without_4f_moments": "none"}, "run_times": {"this_property": ["Our DFT code, HSE06 single point with band energies (12 atoms, 36 k-points, bands at 4 k-points): 1.8 min on 16 vCPUs (Intel Xeon)."]}}